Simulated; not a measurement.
{"formula": "CsMnSe2", "space_group": "C2/c", "property": "band gap and magnetic moments under pressure", "method": {"name": "r²SCAN+rVV10, from cells of slightly less and more volume with the shape and atoms relaxed, at 0 K", "program": "dft", "known_error": "In our tests of r²SCAN on nine mostly stiff crystals without moments, the gap's dE/d ln V was on average 1.0 eV from the measured one and its dE/dP 7 meV per GPa, though a soft crystal's error per GPa can be many times that, and those tests say nothing of a magnet's slopes."}, "notes": ["The remaining notes are on the crystal's structure and ground state.", "Without a U, the gap in r²SCAN+rVV10 of a compound with moments on an open d shell can be several times too narrow.", "r²SCAN+rVV10 can choose the wrong magnetic order, or give one to a crystal that really has none."], "caution": "Some of these results are doubtful; see the notes after them.", "structure": {"cell": {"a": 6.889, "b": 13.357, "c": 6.249, "beta": 116.54}, "sites": [["Cs", "4e", 0, 0.1426, 0.25], ["Mn", "4e", 0, 0.5006, 0.25], ["Se", "8f", 0.149, 0.3829, 0.0751]], "relaxed_in": "r²SCAN+rVV10", "starting_structure": "a calculated one from the Alexandria database"}, "values": {"gap_slope_with_pressure_meV_per_GPa": -85.1, "gap_slope_with_log_volume_eV": 1.28, "least_direct_gap_slope_with_log_volume_eV": 0.68, "log_moment_slope_with_log_volume": 0.13, "hydrostatic_bulk_modulus_GPa": 15.1}, "ground_state": {"method": "r²SCAN+rVV10", "program": "dft", "energy_above_hull_meV_per_atom": 63, "band_gap_eV": 0.47, "magnetic_order": "antiferromagnetic"}, "notes_on_the_results": {"notes": ["With 2% less and more volume (steps of 0.02 in ln V), and the shape and atoms relaxed, in the same magnetic order, the pressure changes by +0.32 and −0.28 GPa, which is a bulk modulus of 15.1 GPa. Each 1% of volume changes a by 0.33%, b by 0.43% and c by 0.16%, and the angles too.", "The r²SCAN+rVV10 gap changes by −25 meV when squeezed and by +26 meV when stretched, so dE/d ln V is 1.28 eV and dE/dP is −85.1 meV per GPa.", "The least direct gap changes by −14 meV when squeezed and by +14 meV when stretched, so its dE/d ln V is 0.68 eV and its dE/dP is −45.4 meV per GPa.", "The integral of the spin density's size, which is 1.06 μB per atom, changes by −0.26% when squeezed and by +0.25% when stretched, so d ln m/d ln V is 0.13.", "A slope of under 1 eV in the volume is within the method's error, so even its sign is unsure.", "The remaining notes are on the crystal's structure and ground state.", "The crystal's relaxation moved far from the starting structure."]}, "run_times": {"this_property": ["r²SCAN+rVV10 relaxation in a fixed cell, 11 runs (16 atoms, 90 k-points, spin-polarised): from 32 s (1 step) to 97 s (4 steps) on 16 vCPUs (Intel Xeon), summing to 13 min.", "r²SCAN+rVV10 single point with band energies, 3 runs (16 atoms, 90 k-points, bands at 42 k-points, spin-polarised): 38 to 62 s each on 16 vCPUs (Intel Xeon), summing to 2.4 min.", "Together these used 4.1 vCPU-hours."]}}